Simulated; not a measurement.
{"formula": "TiNb2O6", "space_group": "C2", "property": "magnetic moments under pressure", "method": {"name": "r²SCAN+U (U = 1.4 eV on Ti), from cells of slightly less and more volume with the shape and atoms relaxed, at 0 K", "program": "dft", "known_error": "In our tests of r²SCAN on three strongly magnetic metals, the net moment's fall with pressure was within 12% of the measured one in two of them, but three times too small in YFe₂, and in 29 crystals whose d ln m/d ln V was 1 or more, another meta-GGA found no magnetic order in half, and typically differed by a factor of two in the rest."}, "notes": ["The remaining notes are on the crystal's structure and ground state.", "r²SCAN+U can choose the wrong magnetic order, or give one to a crystal that really has none.", "A U can give moments to a compound with one d electron that really has none, as it does the metal SrVO₃, and VO₂, whose ions really pair.", "With a U, an order of the d orbitals can distort a crystal far more than it really does."], "caution": "The crystal's structure or ground state is in some doubt; see the notes after the results.", "structure": {"cell": {"a": 15.148, "b": 8.65, "c": 4.65, "beta": 91.42}, "sites": [["Ti", "2a", 0, 0, 0], ["Ti", "4c", 0.1677, 0.4769, 0.5112], ["Nb", "2a", 0, 0.3621, 0], ["Nb", "2b", 0, 0.6944, 0.5], ["Nb", "4c", 0.1543, 0.1553, 0.5047], ["Nb", "4c", 0.1793, 0.811, 0.9998], ["O", "4c", 0.0549, 0.5024, 0.2733], ["O", "4c", 0.0555, 0.1724, 0.2407], ["O", "4c", 0.0584, 0.8256, 0.2389], ["O", "4c", 0.1023, 0.3186, 0.7579], ["O", "4c", 0.1103, 0.6614, 0.7406], ["O", "4c", 0.1125, 0.9843, 0.7862], ["O", "4c", 0.22, 0.9798, 0.2731], ["O", "4c", 0.2214, 0.3136, 0.2446], ["O", "4c", 0.2239, 0.6528, 0.265]], "relaxed_in": "r²SCAN+U (U = 1.4 eV on Ti)", "starting_structure": "a calculated one from the Alexandria database"}, "values": {"log_moment_slope_with_log_volume": 4.3, "hydrostatic_bulk_modulus_GPa": 205}, "ground_state": {"method": "r²SCAN+U", "program": "dft", "energy_above_hull_meV_per_atom": 45, "magnetic_order": "antiferromagnetic"}, "notes_on_the_results": {"notes": ["With 2% less and more volume (steps of 0.02 in ln V), and the shape and atoms relaxed, in the same magnetic order, the pressure changes by +4.24 and −3.95 GPa, which is a bulk modulus of 205 GPa. Each 1% of volume changes a by 0.26%, b by 0.48% and c by 0.26%, and the angles too.", "The integral of the spin density's size, which is 0.16 μB per atom, changes by −9.61% when squeezed and by +7.59% when stretched, so d ln m/d ln V is 4.30.", "The remaining notes are on the crystal's structure and ground state.", "The crystal's relaxation began in space group P321 with 27 atoms in the primitive cell, and didn't keep that symmetry.", "The crystal comes out as a metal with its U, which suits insulators: a U favours moments, and an order of charges or orbitals that would open a gap can be missed."]}, "run_times": {"this_property": ["r²SCAN+U relaxation in a fixed cell, 9 runs (54 atoms, 144 k-points, spin-polarised): from 13 min (5 steps) to 29 min (9 steps) on 16 vCPUs (Intel Xeon), summing to 3.0 h."]}}